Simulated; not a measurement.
{"formula": "YSi2", "space_group": "P6/mmm", "property": "dilute substitutional solute", "of": {"solute": "Rh"}, "method": {"name": "r²SCAN supercell, relaxed in a fixed cell and corrected for its strain", "program": "dft", "known_error": "In pure non-magnetic metals, plain r²SCAN missed 22 measured heats of solution by 0.13 eV on average and up to 0.5, 32 changes of volume by 0.6 Å³ and up to 3.8, with transition metals' the worst, and 18 bindings with a vacancy by 0.07 eV and up to 0.2, and all three heats at saturation were 0.3 to 0.7 eV too high; no compound was checked."}, "notes": ["One atom of Rh took the place of one of Si or Y in a supercell of 48 atoms that repeats every 10.7 Å, and the atoms were relaxed in the fixed cell. Each of two unlike sites was calculated.", "No site between the atoms was calculated. Each relaxation kept its starting symmetry, so a lower form with less would have been missed. Zero-point motion and the entropy of vibrations are left out.", "Only the kinds of vacancy beside the solute were calculated, and the host's commonest may be another.", "The remaining notes are on the crystal's structure and ground state.", "A real form can lie above another if it is made at high pressure or temperature. DFT can also misrank two forms, as r²SCAN puts rutile above anatase, and hcp Co above bcc."], "values": {"replaces": "Si", "heat_of_solution_from_its_element_eV": -3.13, "chemical_potential_of_the_replaced_atom_for_that_heat_from_its_element_eV": 0.0, "heat_of_solution_at_saturation_eV": -0.97, "change_of_volume_Å3_per_solute_atom": -2.3, "strongest_binding_with_a_neighbouring_vacancy_eV": -0.28, "that_vacancy_is_of": "Si"}, "structure": {"cell": {"a": 4.066, "c": 4.002}, "sites": [["Y", "1a", 0, 0, 0], ["Si", "2d", "1/3", "2/3", 0.5]], "relaxed_in": "r²SCAN", "starting_structure": "a calculated one from the Materials Project"}, "ground_state": {"method": "r²SCAN", "program": "dft", "energy_above_hull_meV_per_atom": 96, "magnetic_order": "none"}, "notes_on_the_results": {"notes": ["Its heat of solution on Si is −3.13 eV, counted from fcc Rh (space group Fm-3m), so dissolving it gives off heat. That is for the growth of the host that favours the solute most, with a chemical potential, counted from the element at 0 K, of 0.00 eV for Si, in equilibrium with solid Y₃Si₅ from our own calculations. It would be 1.97 eV on Y, in the growth that favours each. At saturation the heat on Si is −0.97 eV, with chemical potentials, counted from the elements at 0 K, of −2.16 eV for Rh and 0.00 eV for Si, in equilibrium with solid Y₃Si₅ from our own calculations and solid Y₅Rh₄Si₁₄ (structure by analogy). That heat depends on how stable solid Y₃Si₅ and solid Y₅Rh₄Si₁₄ really are, for which only a predicted structure was used. With little or no cost even then, it may dissolve far beyond the dilute limit, or form a compound that isn't listed. The host lies 96 meV per atom above its competing phases, which set the chemical potentials. Its own atoms' are on average that much higher, and one element's may be several times that, which would shift the heats.", "Relaxing moves the nearest atoms: 3 Si by 0.05 Å inwards on average. By the cell's stress and the host's bulk modulus, each atom of Rh would shrink the crystal by 2.3 Å³, or 12% of a mean atom's volume. The Rh has next to no moment.", "Its binding energy with a vacancy of Si at 2.35 Å is −0.28 eV, so they repel. There the Rh, which is on Si, moves 0.03 Å towards the empty site. That is counted from the solute and the vacancy in cells of their own, with every cell corrected for its strain.", "The remaining notes are on the crystal's structure and ground state.", "Another structure of this formula, one from the Materials Project in space group I4_1/amd, lies 17 meV per atom below the crystal."]}, "run_times": {"this_property": ["Choice of a supercell: 3 s on 16 vCPUs (AMD EPYC).", "r²SCAN single point, 4 runs: from 8 s (3 atoms, 3,072 k-points) to 58 s (48 atoms, 16 k-points, spin-polarised) on 4 vCPUs, summing to 96 s.", "r²SCAN single point, 2 runs (48 atoms, 192 k-points): 4 to 5 s each on one H100 GPU.", "r²SCAN single point, 5 runs: from 28 s (48 atoms, 16 k-points, spin-polarised) to 2.2 min (47 atoms, 192 k-points) on 16 vCPUs (AMD EPYC), summing to 6.9 min.", "r²SCAN relaxation in a fixed cell, 8 runs (16 k-points): from 21 s (47 atoms, 5 steps) to 62 s (47 atoms, 12 steps) on 16 vCPUs (AMD EPYC), summing to 3.9 min.", "Together these used 3.0 vCPU-hours and 8 s of an H100.", "Its runs, timed or not, include those on the perfect crystal, but not any shared ones behind its elements' energies and its competing phases."]}}